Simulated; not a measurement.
{"formula": "NaCaBi", "space_group": "P-62m", "property": "refractive index and optical absorption", "method": {"name": "r²SCAN with spin–orbit coupling, by independent particles, with the shift that would give HSE06's gap without the coupling, and without excitons, local fields or phonons", "program": "dft", "known_error": "In our tests it missed 15 measured gaps of compounds of Tl, Pb or Bi by 0.4 eV on average, mostly too low, and eight refractive indices were 4% too high."}, "notes": ["Each transition is smeared by 0.1 eV, which limits how well an onset is placed.", "The remaining notes are on the crystal's structure and ground state.", "The ground state's two gaps alone don't show whether spin–orbit coupling has inverted the bands.", "Without spin–orbit coupling, the gap in r²SCAN+rVV10 of a compound of Pb, Bi or Po can be far wider than the real one, as it is in PbTe and Bi₂Te₃.", "With spin–orbit coupling a gap in r²SCAN+rVV10 is usually too narrow, unless the bands are inverted, so it needn't be nearer the real one than the gap without."], "caution": "Some of these results are doubtful; see the notes after them.", "structure": {"cell": {"a": 8.096, "c": 4.753}, "sites": [["Na", "3f", 0.2434, 0, 0], ["Ca", "3g", 0.5846, 0, 0.5], ["Bi", "1b", 0, 0, 0.5], ["Bi", "2c", "1/3", "2/3", 0]], "relaxed_in": "r²SCAN+rVV10", "starting_structure": "a calculated one, made by putting other elements into a structure from the Materials Project or the Crystallography Open Database and relaxing it with the learned potential PET-OMat"}, "values": {"refractive_index_at_long_wavelengths": 3.41, "electronic_permittivity": 11.6, "refractive_index_at_589_nm": 3.68, "refractive_index_at_589_nm_by_polarisation": {"across c": 3.82, "along c": 3.39}, "birefringence_at_long_wavelengths": 0.049, "birefringence_at_589_nm": 0.429, "abbe_number": null, "onset_of_direct_absorption_at_1_per_μm_eV": 0.6, "onset_above_band_gap_eV": 0.25, "onset_of_direct_absorption_at_10_per_μm_eV": 1.63, "direct_absorption_at_589_nm_per_μm": 26, "efficiency_of_an_ideal_solar_cell_0.5_μm_thick_by_direct_absorption_percent": 6.2}, "ground_state": {"method": "r²SCAN+rVV10", "program": "dft", "energy_above_hull_meV_per_atom": 0, "magnetic_order": "none"}, "notes_on_the_results": {"notes": ["Every transition is moved down by 0.07 eV, which without the coupling would make the least direct gap 0.74 eV, as in HSE06. The coupling narrows r²SCAN's least direct gap by 0.39 eV, to 0.42 eV, which the shift makes 0.35 eV. It narrows r²SCAN's band gap by 0.39 eV, and the same change turns the 0.74 eV in HSE06 into 0.35 eV.", "Some polarisation reaches 1 per μm at 0.51 eV, and at 0.75 eV all of them do, a spread of 0.24 eV. By axis, it is first reached at 0.75 eV across c and 0.51 eV along c.", "Up to 7 eV, the mean ε₂, smoothed by 0.1 eV, has a peak of 16 at 2.9 eV.", "Light of 589 nm lies above the direct gap, so the index there is the real part of a complex one, which we haven't tested and which can change fast with the wavelength. The mean index doesn't rise from 656 nm to 486, where it is 4.09 and 3.72, so it has no Abbe number.", "Sunlight (AM1.5G) offers 67.9 mA/cm² above the band gap of 0.35 eV, of which a film 500 nm thick on a mirror, with no reflection at its front, absorbs 60.4. With only the radiative loss of a perfect absorber with that gap, a film's efficiency would be 6.2%.", "Without the coupling, by the same functional and shift, absorption would reach 1 per μm at 1.04 eV, which is 0.30 eV above its band gap of 0.74 eV; the spread between polarisations would be 0.24 eV; at 589 nm the absorption would be 14 per μm and the index 4.68; a film's efficiency would be 19.8%.", "The coupling could be strong enough here to have inverted the bands, which this crystal's symmetry wouldn't show. If it has, this isn't an ordinary insulator's spectrum."]}, "run_times": {"this_property": ["r²SCAN single point, 2 runs (9 atoms): 5 s (45 k-points) and 9 s (200 k-points) on 4 vCPUs (AMD EPYC).", "r²SCAN single point with band energies, 2 runs (9 atoms, 112 k-points): 7 s (bands at 3 k-points) and 18 s (bands at 72 k-points) on 4 vCPUs (AMD EPYC).", "HSE06 single point with band energies (9 atoms, 96 k-points, bands at 2 k-points): 48 s on 16 vCPUs (Intel Xeon).", "r²SCAN+SOC single point with band energies (9 atoms, 96 k-points, with a search for the band edges over many further k-points): 8 s on 16 vCPUs (AMD EPYC).", "r²SCAN+SOC ground state and band symmetries (9 atoms, 96 k-points): 27 s on 16 vCPUs (AMD EPYC).", "r²SCAN+SOC single point with independent-particle optics (9 atoms, 200 k-points, 12,800-point k-mesh for the optics, 228 bands): 26 min on 16 vCPUs (Intel Xeon).", "r²SCAN single point with independent-particle optics (9 atoms, 200 k-points, 12,800-point k-mesh for the optics, 114 bands): 73 s on 16 vCPUs (AMD EPYC).", "r²SCAN single point with independent-particle optics (9 atoms, 200 k-points, 114 bands, k·p interpolation between the k-points): 45 s on 4 vCPUs (AMD EPYC).", "Together these used 7.6 vCPU-hours."]}}